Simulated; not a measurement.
{"formula": "C24H12Cl4N4O2S8", "space_group": "P-1", "property": "Bader charges", "method": {"name": "r²SCAN+rVV10, with Bader's analysis of the density", "program": "our DFT code", "known_error": "In our tests on over 100 crystals, our DFT code's and VASP's mean charges of an element differed by 0.01 e in the median, and by about 0.3 e at most, in perchlorates, where our DFT code's match a calculation with all the electrons."}, "notes": ["Sites are numbered by element in the order of the structure's list, and are given only where an element's atoms differ by 0.05 e or more.", "A Bader charge is not an oxidation state: in a salt it's usually smaller, and in an alloy it also counts how the atoms share the space.", "Our own script averages the atoms' charges, and gives any maximum of the density on a bond between two like atoms of a non-metal or metalloid to those atoms.", "Electrons between the atoms, as in an electride, count as an atom's unless the density has a maximum there."], "structure": {"cell": {"a": 3.66, "b": 12.116, "c": 15.585, "alpha": 94.49, "beta": 95.04, "gamma": 98.54}, "sites": [["C", "2i", 0.0239, 0.1149, 0.2844], ["C", "2i", 0.0905, 0.0374, 0.6549], ["C", "2i", 0.1364, 0.1909, 0.222], ["C", "2i", 0.1569, 0.9521, 0.5974], ["C", "2i", 0.1857, 0.3043, 0.23], ["C", "2i", 0.3069, 0.6978, 0.1478], ["C", "2i", 0.3335, 0.5752, 0.5573], ["C", "2i", 0.3508, 0.2508, 0.0779], ["C", "2i", 0.3646, 0.8102, 0.1542], ["C", "2i", 0.4015, 0.466, 0.5796], ["C", "2i", 0.4493, 0.6057, 0.475], ["C", "2i", 0.4683, 0.2508, 0.9966], ["H", "2i", 0.1198, 0.7764, 0.6132], ["H", "2i", 0.1321, 0.355, 0.2867], ["H", "2i", 0.1193, 0.126, 0.6471], ["H", "2i", 0.2088, 0.6475, 0.198], ["H", "2i", 0.2493, 0.9517, 0.5337], ["H", "2i", 0.3127, 0.8658, 0.2083], ["O", "2i", 0.1802, 0.6379, 0.606], ["N", "2i", 0.0212, 0.0049, 0.2715], ["N", "2i", 0.083, 0.8558, 0.6367], ["S", "2i", 0.2175, 0.1262, 0.1229], ["S", "2i", 0.3274, 0.3719, 0.1431], ["S", "2i", 0.3894, 0.6281, 0.0519], ["S", "2i", 0.4834, 0.1264, 0.9343], ["Cl", "2i", 0.2919, 0.4316, 0.6804], ["Cl", "2i", 0.3929, 0.7381, 0.4496]], "relaxed_in": "r²SCAN+rVV10", "starting_structure": "a measured one from the Crystallography Open Database"}, "values": {"mean_charges_e": {"C": 0.15, "H": 0.21, "O": -1.22, "N": -1.3, "S": 0.31, "Cl": -0.23}, "charges_of_unlike_sites_e": {"C1": 1.09, "C2": 0.47, "C3": -0.14, "C4": 0.4, "C5": -0.19, "C6": -0.2, "C7": 0.98, "C8": -0.32, "C9": -0.19, "C10": 0.1, "C11": 0.1, "C12": -0.32, "H1": 0.55, "H2": 0.2, "H3": 0.08, "H4": 0.13, "H5": 0.1, "H6": 0.19, "N1": -1.24, "N2": -1.35}, "mean_basin_volumes_Å3": {"C": 9.6, "H": 5.3, "O": 15.2, "N": 14.6, "S": 22.8, "Cl": 27.7}}, "ground_state": {"method": "r²SCAN+rVV10", "program": "our DFT code", "energy_above_hull_meV_per_atom": 344, "magnetic_order": "none"}, "notes_on_the_results": {"notes": ["The remaining notes are on the crystal's structure and ground state.", "Its volume ends 5% smaller than in the measured structure from which it began. The calculation leaves out thermal and zero-point expansion.", "The ground state's Fermi level lies about 0.6 eV below a gap of about 1.1 eV, with 2 holes between them for every 54 atoms."]}, "run_times": {"this_property": ["Our DFT code, r²SCAN+rVV10 single point with Bader charges (54 atoms, 144 k-points): 50 s on 16 vCPUs (AMD EPYC)."]}}